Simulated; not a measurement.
{"formula": "Ba3Au2Sn2", "space_group": "C2/m", "property": "Mössbauer parameters", "of": {"nucleus": "119Sn"}, "method": {"name": "r²SCAN", "program": "dft", "known_error": "In our tests its isomer shifts missed 27 measured ones by 0.12 mm/s on average, and its splittings were typically a quarter off, and too large for tin(II)."}, "notes": ["The parameters are for atoms at rest. Velocities are for the γ ray of 23.87 keV. The splitting has the sign of eQVzz, for the excited level's tabulated quadrupole moment Q of −132 mb (Stone, IAEA, INDC(NDS)-0833, 2021).", "The isomer shift is against CaSnO₃ or SnO₂, from the density at the nucleus by a straight line that is fitted to the measured shifts of 27 sites. How well it ranks similar crystals hasn't been tested.", "Spin–orbit coupling is left out, which can move the gradients at and beside Au and Sn. In our tests it moved some heavy elements' by next to nothing, and Bi's in Bi₂Se₃ by over half."], "values": {"sites": {"Sn": {"isomer_shift_mm_per_s": 2.06, "quadrupole_splitting_mm_per_s": -0.96, "Vzz_1e21_V_per_m2": 10.9, "asymmetry": 0.58, "Vzz_axis": "at 54° to its shortest bond (to Au)"}}}, "structure": {"cell": {"a": 12.421, "b": 4.974, "c": 8.436, "beta": 110.21}, "sites": [["Ba", "2a", 0, 0, 0], ["Ba", "4i", 0.183, 0, 0.6562], ["Au", "4i", 0.3113, 0, 0.0736], ["Sn", "4i", 0.4722, 0, 0.6536]], "relaxed_in": "r²SCAN", "starting_structure": "a calculated one from the Alexandria database"}, "ground_state": {"method": "r²SCAN", "program": "dft", "energy_above_hull_meV_per_atom": 48, "magnetic_order": "none"}, "notes_on_the_results": {"notes": ["By Löwdin's projections, Sn's valence shell holds 1.43 s and 3.00 p electrons, of which the p orbital along the axis of Vzz holds 0.88 electrons, and the two across it 1.06 each on average. These counts move charge from anions to cations, so they compare only between sites with like neighbours, and to about 0.03 electron. In our tests an imbalance of under 0.2 electron followed the gradient poorly. In a few test crystals an s electron was worth about +3.6 mm/s of shift, and a p electron −0.4."]}, "run_times": {"this_property": ["r²SCAN single point with electric field gradients, 2 runs (7 atoms): 19 s (864 k-points) and 28 s (1,728 k-points) on 16 vCPUs (AMD EPYC).", "r²SCAN single point (7 atoms, 400 k-points): 12 s on 16 vCPUs (AMD EPYC).", "Together these used 16 vCPU-minutes."]}}